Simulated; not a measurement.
{"formula": "PtS2", "space_group": "R-3m", "property": "phonon spectrum", "method": {"name": "harmonic phonons by finite displacements in r²SCAN+rVV10", "program": "The DFT code for the forces and phonopy 4.13 for the interpolation, with our own scripts for the force constants and sums", "known_error": "In our tests of r²SCAN on insulators without moments, the highest optical frequency at Γ, without any longitudinal shift, was typically 1.3% from the measured one (91 crystals) and the entropy at 298 K 1.2% (62), with nine in ten within about 6 and 4%, but one soft polar mode was 30% too low."}, "notes": ["The force constants are from frozen waves at 8 distinct wavevectors, on a superlattice that is at least 14 Å across.", "The LO–TO splitting is from Born charges and ε∞ found by perturbation theory with r²SCAN.", "The sums over the modes are given whether or not the crystal survives to each temperature, and leave out anharmonicity and thermal expansion.", "An instability between the calculated wavevectors could be missed, as could a weak one to a uniform strain.", "The Debye temperature is that of a Debye spectrum with the same mean frequency, and can lie far from the usual one, which rests on the sound waves.", "The dispersion's lines are in the reciprocal axes of the conventional cell, and run from Γ up to the wave that doubles the primitive cell. A point with * is interpolated, which is least sure for the lowest branches, and can make a real mode imaginary. At ζ = 0 the longitudinal modes have their shift for that direction.", "Wavevectors q are in the reciprocal axes of the conventional cell.", "The values leave out spin–orbit coupling."], "caution": "The crystal's structure or ground state is in some doubt; see the notes after the results.", "structure": {"cell": {"a": 3.54, "c": 31.952}, "sites": [["Pt", "6c", 0, 0, 0.0805], ["S", "6c", 0, 0, 0.214], ["S", "6c", 0, 0, 0.3754]], "relaxed_in": "r²SCAN+rVV10", "starting_structure": "a calculated one from the Open Quantum Materials Database"}, "values": {"has_imaginary_modes": false, "highest_frequency_cm-1": 368, "optical_frequencies_at_gamma_cm-1": [29, 29, 40, 300, 300, 300, 300, 315, 315, 327, 330, 330, 337, 338, 347], "frequencies_at_zone_boundary_cm-1": {"q = (0, 0, 3/2)": [15, 15, 25, 25, 25, 31, 300, 300, 300, 300, 315, 315, 329, 329, 330, 331, 342, 347], "q = (1/2, 0, 1/2)": [107, 113, 134, 135, 199, 199, 278, 280, 286, 287, 316, 322, 323, 329, 334, 336, 357, 358], "q = (0, 1/2, 1)": [110, 111, 133, 136, 199, 200, 278, 281, 286, 288, 313, 323, 326, 328, 332, 337, 357, 358]}, "dispersion_cm-1": {"(ζ, 0, 0)": {"ζ = 0": [0, 0, 0, 29, 29, 40, 300, 300, 300, 300, 315, 327, 330, 330, 330, 337, 338, 347], "ζ = 3/8*": [90, 99, 118, 121, 177, 181, 283, 288, 291, 297, 314, 317, 322, 326, 332, 337, 359, 364], "ζ = 3/4": [51, 62, 82, 88, 130, 131, 294, 299, 301, 306, 311, 316, 321, 323, 332, 337, 359, 363], "ζ = 9/8*": [21, 31, 42, 49, 68, 72, 299, 299, 303, 305, 313, 318, 326, 327, 330, 338, 351, 352], "ζ = 3/2": [110, 111, 133, 136, 199, 200, 278, 281, 286, 288, 313, 323, 326, 328, 332, 337, 357, 358]}, "(ζ, ζ, 0)": {"ζ = 0": [0, 0, 0, 29, 29, 40, 300, 300, 300, 300, 315, 327, 330, 330, 330, 337, 338, 347], "ζ = 1/6*": [61, 63, 105, 106, 140, 145, 297, 298, 302, 305, 308, 316, 322, 326, 327, 332, 362, 363], "ζ = 1/4": [98, 99, 150, 151, 181, 182, 288, 292, 300, 304, 305, 310, 312, 326, 330, 332, 364, 365], "ζ = 1/3*": [110, 116, 178, 178, 180, 180, 291, 291, 295, 295, 302, 307, 314, 322, 332, 333, 366, 368], "ζ = 1/2": [110, 111, 133, 136, 199, 200, 278, 281, 286, 288, 313, 323, 326, 328, 332, 337, 357, 358]}, "(0, 0, ζ)": {"ζ = 0": [0, 0, 0, 29, 29, 40, 300, 300, 300, 300, 315, 315, 327, 330, 330, 337, 338, 347], "ζ = 3/8*": [5, 5, 8, 29, 29, 39, 300, 300, 300, 300, 315, 315, 327, 330, 330, 336, 339, 347], "ζ = 3/4*": [10, 10, 15, 28, 28, 37, 300, 300, 300, 300, 315, 315, 328, 330, 330, 334, 341, 347], "ζ = 9/8*": [14, 14, 21, 26, 26, 34, 300, 300, 300, 300, 315, 315, 329, 329, 329, 332, 341, 347], "ζ = 3/2": [15, 15, 25, 25, 25, 31, 300, 300, 300, 300, 315, 315, 329, 329, 330, 331, 342, 347]}}, "density_of_states": {"bin_width_cm-1": 20, "percent_of_modes": [0, 2, 2, 3, 4, 6, 4, 3, 3, 5, 0, 0, 0, 0, 14, 20, 21, 4, 8]}, "mean_frequency_cm-1": 252, "mean_frequency_by_element_cm-1": {"Pt": 154, "S": 302}, "debye_temperature_of_the_mean_frequency_K": 484, "widest_gap_cm-1": 78, "branch_groups": [{"branches": 6, "range_cm-1": [0, 200], "kinetic_energy_percent": {"Pt": 83, "S": 17}}, {"branches": 12, "range_cm-1": [278, 368], "kinetic_energy_percent": {"S": 91}}], "zero_point_energy_meV_per_atom": 46.9, "vibrational_free_energy_meV_per_atom": {"50 K": 46, "100 K": 44, "200 K": 32, "298 K": 10, "600 K": -96, "1000 K": -296}, "vibrational_entropy_J_per_K_mol_atoms": {"50 K": 2.3, "100 K": 6.9, "200 K": 17.0, "298 K": 25.1, "600 K": 41.3, "1000 K": 53.8}, "isochoric_heat_capacity_J_per_K_mol_atoms": {"50 K": 3.9, "100 K": 10.1, "200 K": 18.7, "298 K": 21.7, "600 K": 24.1, "1000 K": 24.6}, "isochoric_specific_heat_at_298_K_J_per_g_K": 0.252, "mean_on_site_force_constant_N_per_m": {"Pt": 353, "S": 180}, "rms_displacement_along_one_axis_at_298_K_Å": {"Pt": 0.085, "S": 0.095}, "rms_displacement_along_one_axis_at_0_K_Å": {"Pt": 0.029, "S": 0.046}, "rms_displacement_by_axis_at_298_K_Å": {"Pt": {"c": 0.118, "perpendicular to c": 0.062}, "S": {"c": 0.12, "perpendicular to c": 0.079}}}, "measured": ["Measured on PtS2 (P-3m1): heat capacity 66.9 J/(mol K) (298 K).", "Measured on PtS2 (P-3m1): heat capacity 65.9 J/(mol K) (298.15 K).", "Measured on PtS2 (P-3m1): heat capacity 65.8 J/(mol K) (298 K).", "Measured on PtS2 (P-3m1): highest zone-centre phonon 343 cm⁻¹ (film, Raman).", "Measured on PtS2 (P-3m1): standard entropy 74.9 J/(mol K) (single crystal, 298 K).", "Measured on PtS2 (P-3m1): standard entropy 74.7 J/(mol K) (298 K).", "Measured on PtS2 (P-3m1): standard entropy 74.7 J/(mol K) (298.15 K, evaluated compilation)."], "ground_state": {"method": "r²SCAN+rVV10", "program": "dft", "energy_above_hull_meV_per_atom": 0, "magnetic_order": "none"}, "notes_on_the_results": {"notes": ["The optical frequencies at Γ are without the shift of the longitudinal modes, which takes none above the highest.", "The zone's boundary is listed only where a wave doubles the cell. The softest mode there has 76% of its kinetic energy on Pt and 24% on S, and moves the atoms mostly perpendicular to c.", "The remaining notes are on the crystal's structure and ground state.", "At its size, the gap in r²SCAN+rVV10 is typically 20 to 40% too narrow, by our tests, and can be under half the real one."]}, "run_times": {"this_property": ["r²SCAN+rVV10 single point (6 atoms, 512 k-points): 11 s on 4 vCPUs (Intel Xeon).", "r²SCAN+rVV10 single point, 43 runs: from 6 s (6 atoms, 512 k-points) to 80 s (24 atoms, 128 k-points) on 16 vCPUs, summing to 23 min.", "r²SCAN DFPT permittivity and Born charges with their ground state (6 atoms, 196 k-points, further k-points of its own for the field's response): 18 s on 16 vCPUs (AMD EPYC).", "phonopy, phonon spectrum and thermal properties from given force constants (6 atoms): 2 s on 4 vCPUs (AMD EPYC).", "phonopy, phonon density of states from given force constants (6 atoms): 2 s on 4 vCPUs (AMD EPYC).", "phonopy, phonon dispersion from given force constants (6 atoms): 1 s on 4 vCPUs (AMD EPYC).", "Together these used 6.4 vCPU-hours."]}}